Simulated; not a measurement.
{"subject": "A step of wet etching: the Si–C bond of Si(OH)₃–CH₃, attacked in water by two HF, with 3 further water molecules", "context": "The cluster is a free molecule that stands for one site of a low-k organosilicate, with no lattice to hold it. The etchant is met in concentrated HF. Clusters and etchants are crossed systematically, so this needn't be a workable etch, and one step's rate isn't a film's etch rate.", "cluster_smiles": "O[Si:1](O)(O)[CH3:2]", "etchant_smiles": "[FH:3].F", "numbered_atoms": "1 is the centre, 2 leaves it, and 3 or an atom like it attacks. Protons on N, O, S and halogens are free to move, so the names are of the starting forms.", "total_charge": 0, "method": {"search": "A learned potential (OrbMol-v2), with a correction for the solvent that we fitted to DFT, searched at random for the complexes, intermediates and saddles, with protons passing directly or by way of the other molecules. It kept only paths on which the named etchant breaks the named bond, though a water may bind the centre too, and which leave the cluster's other bonds whole. So an attack by another of the molecules, on another bond or on a capping group may be faster. Most of that search ran on a quicker network that we taught to copy the potential, which then refined the lowest. All structures are closed shells, so no path by way of radicals, or of the solid's own electrons and holes, was searched.", "structures_and_vibrations": "B3LYP-D4 in PySCF, in a C-PCM continuum of water with SMD's radii (but at least 2 Å for metals), then converged the lowest candidates, followed each saddle downhill to both its ends by relaxations in short steps, and gave the vibrations, by differences of its forces. Its basis is def2-SVP on H to F, and def2-TZVP on heavier atoms without the main groups' f functions, with diffuse functions on N, chalcogens and halogens. Every structure, vibration and energy here is from DFT or beyond. ", "energies": "Final energies are single points by PySCF, in the def2-TZVPD basis with density fitting, in SMD's continuum of water at 25 °C, with SMD18's radii for Br and I and at least 2 Å for each metal. Elements past Kr have def2's scalar-relativistic core potentials, and there is no other relativity, no spin–orbit coupling and no counterpoise correction. The second continuum is C-PCM, with 1.2 times the van der Waals radii (1.32 Å for H, and at least 2.4 Å for metals) and no surface tensions. The values in a vacuum are on the same structures. There most ions with two or more negative charges don't bind their last electrons, which only the basis holds in. CCSD(T) is a composite estimate of its basis limit in a vacuum, with ωB97M-V's solvation energy added: Hartree–Fock in quadruple zeta, MP2's correlation extrapolated from triple and quadruple zeta (both by PySCF), and Psi4's DLPNO-CCSD(T) less its local MP2 in triple zeta, with its normal cut-offs, but for a tight one on pairs and looser ones on triples. The bases are jun-cc-pV(n+d)Z for H, B to F and Al to Cl, cc-pwCVnZ for the d block, and aug-cc-pwCVnZ less its highest diffuse shell for the heavier p block, with core potentials from Cu on. The d block's outer cores and the heavier p block's d shells are correlated, and other cores are frozen. On 14 small reactions of ours, the local approximation was 0.014 eV (0.6% of their mean size) from canonical CCSD(T) on average, and at most 0.04 eV (3%), and bound every complex a little too weakly.", "charges_and_bond_orders": "Charges, Wiberg's bond orders (both in intrinsic atomic orbitals) and frontier levels are ωB97M-V's in SMD. Atoms are numbered by their lines in that point's own structure, and angles are in degrees.", "free_energies": "A free energy adds to each method's energy the zero-point and thermal terms of a rigid rotor and harmonic oscillator, with Grimme's free-rotor entropy for soft modes, at 1 mol/L. Each state is the lowest arrangement that was found for it, with no symmetry number or entropy of conformers, so values are for one bond. Changes of conformer and of hydrogen bonds, the moves of protons away from an intermediate's centre or within the reactants' and products' complexes, and a metal's uptake of water are all taken to be fast.", "barriers_and_rates": "The barrier is the largest rise in free energy along the path, from the separate reactants, their complex, or any intermediate that is reached before that rise's top. B3LYP-D4, with estimated thermal terms, judges which minima off the path are so reached. But where such a minimum seemed deep enough to raise the barrier, and its way in lay within about 30 kJ/mol of that top, ωB97M-V at 25 °C settles it for all methods. Every method's barrier is along the path that is lowest by ωB97M-V, which needn't be its own lowest. Rates are Eyring's, with no tunnelling or recrossing. The continuum is that of pure water at 25 °C at every temperature, which is a rough stand-in for a hot or concentrated bath, and its own entropy is counted in the energy. Bringing molecules together costs a gas's entropy here, so a barrier from the separate reactants probably grows too fast with temperature, by roughly 15 kJ/mol in 100 K, and these rates give no reliable activation energy."}, "known_errors": "These calculations missed their check against measurements, in every method. On 31 measured rates of molecules in water, ωB97M-V's barriers are 13 kJ/mol (17%) off on average, which is over a hundredfold in rate. It orders 49 of 53 clearly different pairs of molecules' rates rightly, but its differences are about as far off as the measured ones are large. Against 19 etch rates of Si, Ge and their compounds, each taken as one site's barrier, it's 27 kJ/mol (30%) off, and orders only 16 of 21 clear pairs rightly, so it doesn't predict selectivities. Its 22 activation energies are 30 kJ/mol (51%) too low on average. No molecule tested an oxidation, fluoride's attack on Si, or any bond of Si or Ge but Si–O, and nothing tested HfO₂, ZrO₂, a low-k film or any III–V compound but AlN. In our own tests, three new searches in place of the one, with an earlier and less thorough way of following them up, moved 102 barriers by 4 kJ/mol (6%) on average, 13 of them by over 10, and by at most 26. Converging and vibrating the structures again in a triple-zeta basis on every atom moved 21 smaller cases' barriers by 1.2 kJ/mol (1.4%) on average, and by at most 4. The forces leave out the grid's response. Adding it, on a finer grid, moved 34 structures' free energies by 0.3 kJ/mol on average (0.4% of a typical barrier), and by at most 3.", "separate_reactants": {"about": "The zero of every level is the cluster alone at 1 mol/L, and the etchant together with its waters at 1 mol/L, each in the continuum. That leaves out the coming together of HF and HF from a dilute bath, whose free energy is +4 kJ/mol by ωB97M-V at 1 mol/L, from three waters round each.", "cluster": {"centre": "Si2", "centre's_charge": 1.86, "centre's_neighbours": [{"atoms": "Si2–C1", "group": "CH₃, which leaves", "length_ang": 1.842, "bond_order": 0.79, "charge": -0.95}, {"atoms": "Si2–O3", "group": "OH", "length_ang": 1.65, "bond_order": 0.74, "charge": -0.92, "hydrogen_bonds_accepted": 0, "angle_from_the_leaving_atom": 114}, {"atoms": "Si2–O4", "group": "OH", "length_ang": 1.65, "bond_order": 0.74, "charge": -0.92, "hydrogen_bonds_accepted": 0, "angle_from_the_leaving_atom": 114}, {"atoms": "Si2–O5", "group": "OH", "length_ang": 1.651, "bond_order": 0.75, "charge": -0.92, "hydrogen_bonds_accepted": 0, "angle_from_the_leaving_atom": 106}], "highest_filled_eV": -11.13, "lowest_empty_eV": 0.699}, "etchant_with_its_waters": {"molecules": "2 HF + 3 H₂O", "highest_filled_eV": -11.835}}, "mechanism": "associative: the centre takes a new group, and the bond breaks afterwards", "lowest_path_found": [{"point": "the reactants' complex", "molecules": "SiCH₆O₃ + 2 HF + 3 H₂O", "free_energy_at_25_C_kJ_per_mol": {"ωB97M-V": 23.2, "PBE0-D3(BJ)": 16.9, "r²SCAN-D4": 15.1, "LC-ωPBE-D3(BJ)": 24.5, "CCSD(T)": 26.6, "ωB97M-V in C-PCM": 20.8}, "energy_without_thermal_terms_by_ωB97M-V_kJ_per_mol": -41.1, "centre": "Si2", "centre's_charge": 1.85, "centre's_neighbours": [{"atoms": "Si2–C5", "group": "CH₃, which leaves", "length_ang": 1.839, "bond_order": 0.82, "charge": -0.94}, {"atoms": "Si2–O1", "group": "OH", "length_ang": 1.66, "bond_order": 0.71, "charge": -0.88, "hydrogen_bonds_accepted": 1, "angle_from_the_leaving_atom": 114}, {"atoms": "Si2–O3", "group": "OH", "length_ang": 1.63, "bond_order": 0.8, "charge": -0.93, "hydrogen_bonds_accepted": 0, "angle_from_the_leaving_atom": 110}, {"atoms": "Si2–O4", "group": "OH", "length_ang": 1.665, "bond_order": 0.7, "charge": -0.88, "hydrogen_bonds_accepted": 1, "angle_from_the_leaving_atom": 111}]}, {"point": "saddle 1", "what": "Between the two ends of its descents, Si2–F6 forms.", "unstable_mode_per_cm": "138i", "that_mode_mostly_changes": ["Si2–F6"], "free_energy_at_25_C_kJ_per_mol": {"ωB97M-V": 68.1, "PBE0-D3(BJ)": 69.5, "r²SCAN-D4": 63.2, "LC-ωPBE-D3(BJ)": 72.2, "CCSD(T)": 75.5, "ωB97M-V in C-PCM": 71.7}, "energy_without_thermal_terms_by_ωB97M-V_kJ_per_mol": -1.1, "centre": "Si2", "centre's_charge": 1.82, "centre's_neighbours": [{"atoms": "Si2–C5", "group": "CH₃, which leaves", "length_ang": 1.855, "bond_order": 0.81, "charge": -0.93}, {"atoms": "Si2–O1", "group": "OH", "length_ang": 1.669, "bond_order": 0.71, "charge": -0.88, "hydrogen_bonds_accepted": 1, "angle_from_the_leaving_atom": 120}, {"atoms": "Si2–O3", "group": "OH", "length_ang": 1.718, "bond_order": 0.61, "charge": -0.86, "hydrogen_bonds_accepted": 1, "angle_from_the_leaving_atom": 103}, {"atoms": "Si2–O4", "group": "OH", "length_ang": 1.672, "bond_order": 0.7, "charge": -0.88, "hydrogen_bonds_accepted": 1, "angle_from_the_leaving_atom": 118}, {"atoms": "Si2–F6", "group": "F", "length_ang": 2.188, "bond_order": 0.21, "charge": -0.64, "hydrogen_bonds_accepted": 1, "angle_from_the_leaving_atom": 85}]}, {"point": "intermediate 1", "what": "an adduct", "molecules": "SiCH₆O₃F⁻ + HF + H₃O⁺ + 2 H₂O", "free_energy_at_25_C_kJ_per_mol": {"ωB97M-V": 61.3, "PBE0-D3(BJ)": 62.9, "r²SCAN-D4": 54.7, "LC-ωPBE-D3(BJ)": 65.5, "CCSD(T)": 64.9, "ωB97M-V in C-PCM": 65.6}, "energy_without_thermal_terms_by_ωB97M-V_kJ_per_mol": -11.4, "centre": "Si2", "centre's_charge": 1.82, "centre's_neighbours": [{"atoms": "Si2–C5", "group": "CH₃, which leaves", "length_ang": 1.871, "bond_order": 0.79, "charge": -0.92}, {"atoms": "Si2–O1", "group": "OH", "length_ang": 1.712, "bond_order": 0.65, "charge": -0.85, "hydrogen_bonds_accepted": 1, "angle_from_the_leaving_atom": 120}, {"atoms": "Si2–O3", "group": "OH", "length_ang": 1.696, "bond_order": 0.68, "charge": -0.88, "hydrogen_bonds_accepted": 1, "angle_from_the_leaving_atom": 124}, {"atoms": "Si2–O4", "group": "OH", "length_ang": 1.818, "bond_order": 0.5, "charge": -0.85, "hydrogen_bonds_accepted": 1, "angle_from_the_leaving_atom": 95}, {"atoms": "Si2–F7", "group": "F", "length_ang": 1.755, "bond_order": 0.45, "charge": -0.63, "hydrogen_bonds_accepted": 1, "angle_from_the_leaving_atom": 91}]}, {"point": "saddle 2", "what": "Between the two ends of its descents, Si2–C5 breaks, H17 moves from F6 to C5 and H18 moves from O8 to F6.", "unstable_mode_per_cm": "1058i", "that_mode_mostly_changes": ["F6–H17", "C5–H17"], "free_energy_at_25_C_kJ_per_mol": {"ωB97M-V": 167.6, "PBE0-D3(BJ)": 164.4, "r²SCAN-D4": 146.9, "LC-ωPBE-D3(BJ)": 169.6, "CCSD(T)": 179.5, "ωB97M-V in C-PCM": 173.6}, "energy_without_thermal_terms_by_ωB97M-V_kJ_per_mol": 98.7, "centre": "Si2", "centre's_charge": 1.89, "centre's_neighbours": [{"atoms": "Si2–C5", "group": "CH₄, which leaves", "length_ang": 2.068, "bond_order": 0.42, "charge": -0.88}, {"atoms": "Si2–O1", "group": "OH", "length_ang": 1.72, "bond_order": 0.6, "charge": -0.9, "hydrogen_bonds_accepted": 1, "angle_from_the_leaving_atom": 85}, {"atoms": "Si2–O3", "group": "OH", "length_ang": 1.673, "bond_order": 0.72, "charge": -0.92, "hydrogen_bonds_accepted": 0, "angle_from_the_leaving_atom": 114}, {"atoms": "Si2–O4", "group": "OH", "length_ang": 1.684, "bond_order": 0.69, "charge": -0.87, "hydrogen_bonds_accepted": 1, "angle_from_the_leaving_atom": 130}, {"atoms": "Si2–F7", "group": "F", "length_ang": 1.71, "bond_order": 0.51, "charge": -0.64, "hydrogen_bonds_accepted": 0, "angle_from_the_leaving_atom": 84}], "other_changing_bonds": [{"atoms": "C5–H17", "length_ang": 1.317, "bond_order": 0.47}, {"atoms": "F6–H17", "length_ang": 1.256, "bond_order": 0.3}, {"atoms": "F6–H18", "length_ang": 1.459, "bond_order": 0.18}, {"atoms": "O8–H18", "length_ang": 1.028, "bond_order": 0.64}]}, {"point": "the products' complex", "molecules": "SiH₃O₃F + CH₄ + HF + 3 H₂O", "free_energy_at_25_C_kJ_per_mol": {"ωB97M-V": -88.7, "PBE0-D3(BJ)": -81.8, "r²SCAN-D4": -95.2, "LC-ωPBE-D3(BJ)": -80.5, "CCSD(T)": -91.0, "ωB97M-V in C-PCM": -88.2}, "energy_without_thermal_terms_by_ωB97M-V_kJ_per_mol": -138.4, "centre": "Si2", "centre's_charge": 2.0, "centre's_neighbours": [{"atoms": "Si2–C5", "group": "CH₄, which leaves", "length_ang": 4.01, "bond_order": 0, "charge": -0.67}, {"atoms": "Si2–O1", "group": "OH", "length_ang": 1.621, "bond_order": 0.77, "charge": -0.91, "hydrogen_bonds_accepted": 1}, {"atoms": "Si2–O3", "group": "OH", "length_ang": 1.628, "bond_order": 0.77, "charge": -0.91, "hydrogen_bonds_accepted": 0}, {"atoms": "Si2–O4", "group": "OH", "length_ang": 1.616, "bond_order": 0.8, "charge": -0.93, "hydrogen_bonds_accepted": 0}, {"atoms": "Si2–F7", "group": "F", "length_ang": 1.61, "bond_order": 0.62, "charge": -0.59, "hydrogen_bonds_accepted": 0}]}], "barrier": {"at_25_C_kJ_per_mol": {"ωB97M-V": 167.6, "PBE0-D3(BJ)": 164.4, "r²SCAN-D4": 146.9, "LC-ωPBE-D3(BJ)": 169.6, "CCSD(T)": 179.5, "ωB97M-V in C-PCM": 173.6}, "range_over_the_methods_kJ_per_mol": 32.6, "that_range_as_percent_of_ωB97M-V's_barrier": 19, "by_ωB97M-V_it_runs": "from the separate reactants to saddle 2", "its_parts_by_ωB97M-V_kJ_per_mol": {"energy_in_a_vacuum": 84.1, "the_continuum": 14.7, "zero_point_energy": 9.6, "thermal_enthalpy": -4.9, "minus_T_times_entropy": 64.1}, "the_same_rise_by_the_structures'_B3LYP-D4_kJ_per_mol": 181.4}, "rates": [{"celsius": 25, "barrier_by_ωB97M-V_kJ_per_mol": 167.6, "log10_of_the_rate_per_second_with_1_mol_per_L_of_etchant_with_its_parts_together": {"ωB97M-V": -16.6, "PBE0-D3(BJ)": -16.0, "r²SCAN-D4": -12.9, "LC-ωPBE-D3(BJ)": -16.9, "CCSD(T)": -18.7, "ωB97M-V in C-PCM": -17.6}}, {"celsius": 80, "barrier_by_ωB97M-V_kJ_per_mol": 179.5, "log10_of_the_rate_per_second_with_1_mol_per_L_of_etchant_with_its_parts_together": {"ωB97M-V": -13.7, "PBE0-D3(BJ)": -13.2, "r²SCAN-D4": -10.6, "LC-ωPBE-D3(BJ)": -14.0, "CCSD(T)": -15.4, "ωB97M-V in C-PCM": -14.6}}], "another_path": {"mechanism": "dissociative: the bond breaks before the new group binds", "points": ["the reactants' complex", {"point": "saddle 3", "what": "Between the two ends of its descents, Si2–C5 breaks, H17 moves from O1 to C5 and H18 moves from F7 to F6.", "unstable_mode_per_cm": "642i", "that_mode_mostly_changes": ["C5–H17"], "free_energy_at_25_C_kJ_per_mol": {"ωB97M-V": 174.2, "PBE0-D3(BJ)": 168.2, "r²SCAN-D4": 156.2, "LC-ωPBE-D3(BJ)": 176.8, "CCSD(T)": 183.6, "ωB97M-V in C-PCM": 176.2}, "energy_without_thermal_terms_by_ωB97M-V_kJ_per_mol": 122.9, "centre": "Si2", "centre's_charge": 1.92, "centre's_neighbours": [{"atoms": "Si2–C5", "group": "CH₄, which leaves", "length_ang": 1.992, "bond_order": 0.45, "charge": -0.93}, {"atoms": "Si2–O1", "group": "OH", "length_ang": 1.6, "bond_order": 0.84, "charge": -0.93, "hydrogen_bonds_accepted": 0, "angle_from_the_leaving_atom": 110}, {"atoms": "Si2–O3", "group": "OH", "length_ang": 1.627, "bond_order": 0.77, "charge": -0.9, "hydrogen_bonds_accepted": 0, "angle_from_the_leaving_atom": 101}, {"atoms": "Si2–O4", "group": "OH", "length_ang": 1.611, "bond_order": 0.82, "charge": -0.92, "hydrogen_bonds_accepted": 0, "angle_from_the_leaving_atom": 110}], "other_changing_bonds": [{"atoms": "O1–H17", "length_ang": 2.675, "bond_order": 0}, {"atoms": "C5–H17", "length_ang": 1.262, "bond_order": 0.52}, {"atoms": "F6–H18", "length_ang": 1.387, "bond_order": 0.22}, {"atoms": "F7–H18", "length_ang": 0.996, "bond_order": 0.58}]}, {"point": "intermediate 2", "what": "an intermediate with the bond broken and nothing in its place", "molecules": "SiH₂O₃ + CH₄ + 2 HF + 3 H₂O", "free_energy_at_25_C_kJ_per_mol": {"ωB97M-V": 132.6, "PBE0-D3(BJ)": 130.1, "r²SCAN-D4": 119.5, "LC-ωPBE-D3(BJ)": 141.2, "CCSD(T)": 137.1, "ωB97M-V in C-PCM": 127.2}, "energy_without_thermal_terms_by_ωB97M-V_kJ_per_mol": 88.2, "centre": "Si2", "centre's_charge": 1.94, "centre's_neighbours": [{"atoms": "Si2–C5", "group": "CH₄, which leaves", "length_ang": 3.133, "bond_order": 0, "charge": -0.67}, {"atoms": "Si2–O1", "group": "O", "length_ang": 1.55, "bond_order": 1.1, "charge": -0.98, "hydrogen_bonds_accepted": 2, "angle_from_the_leaving_atom": 85}, {"atoms": "Si2–O3", "group": "OH", "length_ang": 1.587, "bond_order": 0.92, "charge": -0.9, "hydrogen_bonds_accepted": 0, "angle_from_the_leaving_atom": 99}, {"atoms": "Si2–O4", "group": "OH", "length_ang": 1.575, "bond_order": 0.95, "charge": -0.9, "hydrogen_bonds_accepted": 0, "angle_from_the_leaving_atom": 91}]}, {"point": "held point 1", "what": "No lower saddle was found for this part, in which Si2–F7 forms, H13 moves from F6 to O4, H18 moves from F7 to O8 and H20 moves from O8 to F6. In its place this is the structure relaxed with Si2–F7 held apart, from which DFT falls to the bonded side when it's let go.", "force_left_on_that_bond_eV_per_ang": 0.11, "free_energy_at_25_C_kJ_per_mol": {"ωB97M-V": 141.2, "PBE0-D3(BJ)": 142.1, "r²SCAN-D4": 131.5, "LC-ωPBE-D3(BJ)": 150.3, "CCSD(T)": 143.6, "ωB97M-V in C-PCM": 138.1}, "energy_without_thermal_terms_by_ωB97M-V_kJ_per_mol": 102.5, "centre": "Si2", "centre's_charge": 1.95, "centre's_neighbours": [{"atoms": "Si2–C5", "group": "CH₄, which leaves", "length_ang": 3.896, "bond_order": 0, "charge": -0.67}, {"atoms": "Si2–O1", "group": "OH", "length_ang": 1.584, "bond_order": 0.91, "charge": -0.9, "hydrogen_bonds_accepted": 0, "angle_from_the_leaving_atom": 71}, {"atoms": "Si2–O3", "group": "OH", "length_ang": 1.583, "bond_order": 0.92, "charge": -0.91, "hydrogen_bonds_accepted": 0, "angle_from_the_leaving_atom": 138}, {"atoms": "Si2–O4", "group": "O", "length_ang": 1.541, "bond_order": 1.15, "charge": -1.0, "hydrogen_bonds_accepted": 1, "angle_from_the_leaving_atom": 67}, {"atoms": "Si2–F7", "group": "FH", "length_ang": 3.276, "bond_order": 0, "charge": -0.57, "hydrogen_bonds_accepted": 0, "angle_from_the_leaving_atom": 61}]}, "the products' complex"], "barrier_at_25_C_kJ_per_mol": {"ωB97M-V": 174.2, "PBE0-D3(BJ)": 168.2, "r²SCAN-D4": 156.2, "LC-ωPBE-D3(BJ)": 176.8, "CCSD(T)": 183.6, "ωB97M-V in C-PCM": 176.2}}, "other_minima": [{"point": "intermediate 3", "what": "an adduct", "molecules": "SiCH₇O₃F + HF + 3 H₂O", "free_energy_at_25_C_kJ_per_mol": {"ωB97M-V": 26.1, "PBE0-D3(BJ)": 32.2, "r²SCAN-D4": 26.3, "LC-ωPBE-D3(BJ)": 32.7, "CCSD(T)": 28.3, "ωB97M-V in C-PCM": 28.4}, "energy_without_thermal_terms_by_ωB97M-V_kJ_per_mol": -42.5, "centre": "Si2", "centre's_charge": 1.85, "centre's_neighbours": [{"atoms": "Si2–C5", "group": "CH₃, which leaves", "length_ang": 1.861, "bond_order": 0.78, "charge": -0.94}, {"atoms": "Si2–O1", "group": "OH", "length_ang": 1.664, "bond_order": 0.73, "charge": -0.91, "hydrogen_bonds_accepted": 0, "angle_from_the_leaving_atom": 121}, {"atoms": "Si2–O3", "group": "OH", "length_ang": 1.685, "bond_order": 0.68, "charge": -0.87, "hydrogen_bonds_accepted": 1, "angle_from_the_leaving_atom": 119}, {"atoms": "Si2–O4", "group": "OH₂", "length_ang": 2.057, "bond_order": 0.31, "charge": -0.73, "hydrogen_bonds_accepted": 0, "angle_from_the_leaving_atom": 87}, {"atoms": "Si2–F7", "group": "F", "length_ang": 1.691, "bond_order": 0.52, "charge": -0.65, "hydrogen_bonds_accepted": 0, "angle_from_the_leaving_atom": 98}]}], "net_reaction": {"about": "That bond's reaction with the neutral reagent, between separate molecules in the continuum with no explicit water, each at 1 mol/L but for water, which is pure. Against eight measured equilibria, ωB97M-V's net reactions are 28 kJ/mol (109%) too favourable for the four in which HF replaces a borate's OH, and 6 (47%) off on average for the rest. Against the NBS tables (Wagman et al., J. Phys. Chem. Ref. Data 11, Suppl. 2, 1982), ωB97M-V in SMD hydrates a lone HF 14 kJ/mol (43%) too weakly, and a water 4 kJ/mol (16%) too strongly, which by itself makes the side with HF too high.", "smiles": "C[Si](O)(O)O + F >> C + O[Si](O)(O)F", "free_energy_at_25_C_kJ_per_mol": {"ωB97M-V": -133.4, "PBE0-D3(BJ)": -126.5, "r²SCAN-D4": -139.9, "LC-ωPBE-D3(BJ)": -127.5, "CCSD(T)": -135.2, "ωB97M-V in C-PCM": -139.3}, "energy_without_thermal_terms_by_ωB97M-V_kJ_per_mol": -130.0}, "other_saddles_or_held_points": {"about": "These are the structures' own B3LYP-D4 energies, with no thermal terms, above the reactants' complex. None is on the paths above.", "list": [{"between": ["the reactants' complex", "intermediate 3"], "is_a_saddle": true, "energy_kJ_per_mol": 67.1, "changing_bonds_ang": ["Si–F 2.33"]}, {"between": ["intermediate 2", "an intermediate with the bond broken and nothing in its place"], "is_a_saddle": true, "energy_kJ_per_mol": 134.1, "changing_bonds_ang": ["O–H 1.19", "F–H 1.20", "F–H 1.09", "O–H 1.22"]}, {"between": ["the products' complex", "a side reaction's product"], "is_a_saddle": true, "energy_kJ_per_mol": 171.6, "changing_bonds_ang": ["Si–C 2.06", "O–H 1.33", "C–H 1.32", "F–H 1.05", "O–H 1.33"]}, {"between": ["the reactants' complex", "an intermediate with the bond broken and nothing in its place"], "is_a_saddle": true, "energy_kJ_per_mol": 177.1, "changing_bonds_ang": ["Si–C 2.00", "C–H 1.25", "F–H 1.38"]}]}, "starts_in_the_search": 8104, "series": ["Si–CH₃, with OH or F on the centre, in which what changes is the number of F groups on the centre", "Si–CH₃, with OH or OSiH₃ on the centre, in which what changes is the number of OSiH₃ groups on the centre", "Si–CH₃, with OH or CH₃ on the centre, in which what changes is the number of CH₃ groups on the centre", "Si(OH)₃ bound to an organic group, in which what changes is the group that leaves", "Si(OH)₃ bound to a bridging C, in which what changes is the group that leaves", "Si(OH)₃–CH₃ with each etchant"], "structures_ang": {"the separate cluster": ["C -1.303 -0.130 0.599", "Si 0.368 -0.042 -0.171", "O 1.531 -0.867 0.659", "O 0.465 -0.794 -1.636", "O 0.737 1.563 -0.290", "H -1.301 0.343 1.595", "H -1.620 -1.178 0.714", "H -2.048 0.391 -0.025", "H 1.711 -0.606 1.575", "H -0.128 -0.497 -2.342", "H 1.587 1.818 -0.679"], "the reactants' complex": ["O -1.023 -0.831 1.377", "Si -1.681 -0.215 -0.017", "O -1.033 -1.071 -1.244", "O -1.172 1.371 -0.025", "C -3.515 -0.332 -0.087", "F 2.608 0.658 2.069", "F 2.445 1.337 -1.842", "O 1.445 2.167 0.160", "O 1.681 -1.217 -1.423", "O 1.663 -1.384 1.289", "H -1.250 -0.414 2.223", "H -0.050 -1.131 -1.351", "H -1.585 1.981 -0.656", "H -3.837 -1.386 -0.084", "H -3.899 0.143 -1.005", "H -3.970 0.174 0.778", "H 1.785 -1.401 0.304", "H 2.009 1.716 -0.965", "H 0.495 1.886 0.148", "H 1.861 1.686 0.914", "H 2.088 -1.868 -2.016", "H 2.039 -0.338 -1.686", "H 2.207 -0.262 1.735", "H 0.688 -1.269 1.405"], "saddle 1": ["O -0.262 1.361 0.409", "Si 0.821 0.270 -0.241", "O 0.929 -0.646 1.209", "O 0.169 -0.932 -1.203", "C 2.579 0.769 -0.559", "F 0.371 1.450 -2.027", "F 1.686 3.071 -3.103", "O -2.293 0.689 2.129", "O -1.732 -2.655 -0.220", "O -1.244 -1.648 2.087", "H -1.616 1.032 1.493", "H 1.679 -1.255 1.271", "H -0.013 -0.621 -2.104", "H 2.870 0.558 -1.599", "H 3.269 0.235 0.112", "H 2.706 1.849 -0.388", "H 1.131 2.368 -2.629", "H -0.552 2.010 -0.251", "H -1.793 -0.783 2.169", "H -3.146 0.783 1.678", "H -1.086 -2.060 -0.679", "H -2.598 -2.439 -0.598", "H -1.563 -2.113 1.229", "H -0.313 -1.293 1.816"], "intermediate 1": ["O -0.296 0.626 1.118", "Si 0.148 -0.922 0.536", "O -0.370 -1.279 -1.039", "O -1.399 -1.644 1.160", "C 1.265 -2.029 1.550", "F -3.610 -0.878 0.591", "F 1.540 -0.148 -0.201", "O -0.291 2.504 -0.637", "O -1.019 0.934 -2.523", "O 2.260 2.339 -0.910", "H -1.116 0.620 1.634", "H -1.163 -1.834 -1.063", "H -1.370 -1.980 2.067", "H 1.798 -2.718 0.873", "H 2.034 -1.427 2.059", "H 0.738 -2.635 2.302", "H -2.670 -1.202 0.840", "H -0.759 0.083 -2.083", "H 0.717 2.617 -0.771", "H -0.343 1.817 0.126", "H -0.465 0.998 -3.316", "H -0.611 1.970 -1.462", "H 2.188 1.403 -0.615", "H 2.796 2.786 -0.236"], "saddle 2": ["O -0.739 -0.882 0.920", "Si 0.921 -1.157 0.565", "O 1.015 -2.534 1.511", "O 0.626 -1.419 -1.072", "C 1.249 0.605 1.596", "F 1.153 1.589 -0.735", "F 2.610 -1.122 0.299", "O -1.208 1.823 -1.465", "O -1.463 -0.497 -2.504", "O -2.286 1.288 0.784", "H -1.311 -1.628 0.687", "H 1.891 -2.946 1.533", "H 1.422 -1.549 -1.609", "H 2.223 1.106 1.672", "H 1.314 -0.191 2.363", "H 0.422 1.243 1.933", "H 1.157 0.904 0.317", "H -0.214 1.790 -1.205", "H -1.367 0.938 -1.969", "H -1.704 1.709 -0.567", "H -0.696 -0.910 -2.023", "H -1.250 -0.565 -3.448", "H -1.706 0.490 0.934", "H -2.058 1.916 1.487"], "the products' complex": ["O -0.665 -0.145 1.300", "Si 0.896 -0.541 1.485", "O 1.370 0.312 2.788", "O 1.812 -0.363 0.166", "C 0.241 -3.053 -1.571", "F 1.746 1.986 -1.020", "F 1.025 -2.108 1.835", "O -0.565 2.482 -0.986", "O -1.717 -0.007 -1.172", "O -1.259 2.606 1.612", "H -1.081 -0.184 0.398", "H 2.278 0.227 3.114", "H 1.836 0.516 -0.292", "H 0.419 -2.139 -2.157", "H -0.531 -2.856 -0.814", "H -0.096 -3.859 -2.239", "H 1.174 -3.351 -1.073", "H 0.687 2.232 -1.012", "H -1.020 1.628 -1.191", "H -0.809 2.657 -0.033", "H -2.682 -0.083 -1.254", "H -1.351 -0.649 -1.801", "H -1.086 1.646 1.721", "H -0.622 3.045 2.195"], "saddle 3": ["O 0.598 -0.146 -1.824", "Si 1.545 0.470 -0.691", "O 3.008 0.656 -1.379", "O 1.703 -0.314 0.708", "C 1.048 2.369 -0.351", "F -1.108 1.155 0.506", "F -2.990 0.601 -0.844", "O -0.473 -0.795 2.179", "O -1.213 -3.075 0.802", "O -1.475 -1.674 -1.537", "H -0.203 -0.747 -1.662", "H 3.747 1.001 -0.856", "H 0.942 -0.527 1.313", "H 1.912 2.577 0.298", "H 1.196 2.689 -1.392", "H 0.297 3.100 0.018", "H 0.044 1.704 0.026", "H -2.207 0.861 -0.288", "H -0.480 -0.622 3.133", "H -0.918 -0.029 1.748", "H -0.445 -3.666 0.771", "H -0.941 -2.334 1.392", "H -1.397 -2.215 -0.710", "H -2.193 -1.038 -1.359"], "intermediate 2": ["O 0.231 1.092 -0.045", "Si 1.278 0.029 0.373", "O 2.619 -0.203 -0.443", "O 1.209 -0.857 1.674", "C -0.578 -1.980 -1.154", "F -2.984 -0.666 1.887", "F 0.496 2.491 -2.012", "O -2.422 0.992 0.246", "O 2.918 1.205 -2.598", "O -0.714 -0.978 3.315", "H 0.365 1.922 -1.187", "H 2.785 0.338 -1.293", "H 0.412 -0.871 2.334", "H -0.884 -2.982 -1.489", "H -0.963 -1.811 -0.139", "H 0.524 -1.951 -1.172", "H -2.751 0.055 1.183", "H -0.978 -1.217 -1.836", "H -2.719 1.872 0.529", "H -1.430 1.051 0.163", "H 3.694 1.787 -2.564", "H 2.144 1.805 -2.585", "H -1.573 -0.865 2.846", "H -0.679 -0.261 3.967"], "held point 1": ["O -2.141 -0.872 0.788", "Si -1.012 -0.787 -0.320", "O -1.269 0.316 -1.426", "O 0.160 -1.787 -0.288", "C 0.672 -1.020 3.185", "F 2.336 -1.833 -1.226", "F 1.141 1.520 0.561", "O 2.519 0.818 -1.375", "O 0.455 0.956 -3.203", "O -4.178 0.710 0.862", "H -2.936 -0.236 0.795", "H -0.589 0.559 -2.158", "H 1.367 -1.823 -0.826", "H 1.007 -0.933 4.229", "H 0.149 -1.977 3.044", "H -0.012 -0.192 2.949", "H 1.542 -0.977 2.514", "H 1.723 1.258 -0.195", "H 3.414 1.191 -1.424", "H 2.618 -0.165 -1.341", "H 0.285 1.846 -3.550", "H 1.287 1.030 -2.679", "H -3.919 1.620 1.082", "H -4.623 0.780 0.001"], "intermediate 3": ["O -0.503 -2.873 0.367", "Si -0.528 -1.401 1.142", "O 0.930 -0.569 1.285", "O -0.559 -0.591 -0.749", "C -2.122 -0.489 1.439", "F 2.906 1.510 -1.484", "F -0.376 -2.127 2.662", "O -1.099 2.101 -0.833", "O 1.685 -0.833 -2.185", "O 1.393 1.890 0.316", "H -0.626 -2.847 -0.592", "H 1.385 -0.729 2.126", "H -0.810 0.363 -0.803", "H -1.936 0.596 1.478", "H -2.842 -0.670 0.626", "H -2.584 -0.790 2.390", "H 2.218 -0.031 -1.987", "H 2.225 -1.577 -1.877", "H -1.199 2.523 -1.701", "H -1.850 2.413 -0.303", "H 0.289 -0.684 -1.273", "H 2.243 1.703 -0.686", "H 0.517 2.120 -0.077", "H 1.243 0.991 0.719"]}, "run_times": ["search by a learned potential (OrbMol-v2) plus a model of solvation (24 atoms): 566 s on 32 vCPUs (AMD EPYC).", "convergence of saddles, with the descents to their ends, by B3LYP-D4 in C-PCM water, in PySCF, 8 runs (24 atoms): 394 to 924 s each on 8 vCPUs (AMD EPYC, Intel Xeon).", "relaxation of the lowest candidates by B3LYP-D4 in C-PCM water, in PySCF, 5 runs (24 atoms): 273 to 347 s each on 8 vCPUs (AMD EPYC, Intel Xeon).", "vibrations by B3LYP-D4 in C-PCM water, in PySCF, 9 runs (24 atoms): 432 to 843 s each on 16 vCPUs (AMD EPYC, Intel Xeon).", "search by a learned potential (OrbMol-v2) plus a model of solvation, 2 runs (11 to 13 atoms): 84 to 159 s each on 16 vCPUs (AMD EPYC).", "relaxation of the lowest candidates by B3LYP-D4 in C-PCM water, in PySCF, 5 runs (2 to 13 atoms): 12 to 132 s each on 4 vCPUs (AMD EPYC).", "vibrations by B3LYP-D4 in C-PCM water, in PySCF, 5 runs (2 to 13 atoms): 7 to 175 s each on 4 vCPUs (AMD EPYC).", "search by a learned potential (OrbMol-v2) plus a model of solvation, 3 runs (2 to 8 atoms): 11 to 142 s each on 4 vCPUs (AMD EPYC).", "def2-TZVPD single points in PySCF, in four functionals in SMD water, and in ωB97M-V also in C-PCM and a vacuum, 14 runs (2 to 24 atoms): 11 to 681 s each on 4 vCPUs (AMD EPYC)."]}